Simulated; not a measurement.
{"material": "RuGa on H-terminated diamond(001)", "family": "contacts to diamond", "design": {"semiconductor": "diamond", "face": "(001)", "contact": "RuGa", "termination": "H"}, "name": "RuGa on H-terminated diamond(001)", "semiconductor": "diamond", "semiconductor_face": "(001)", "contact": "RuGa", "contact_structure": "relaxed from COD 1523920", "contact_space_group": "Pm-3m", "spin": "none, so any magnetic order is left out", "terminating_element": "H", "segregated_element": null, "method": "Periodic cells of alternating semiconductor and contact, each with two interfaces and its own orientation of the contact, which takes the strain. The learned potential PET-MAD chose each cell's endings and arrangement. Our DFT code then relaxed all but the semiconductor's middle in r²SCAN (PAW, 480 eV). A barrier joins r²SCAN's Fermi level to the bulk's HSE06 band edges through the electrostatic potential in that middle, with spin–orbit coupling in the valence edge. It and the interface energy are means of the cell's two interfaces. The interface energy is against the bulk semiconductor and the strained contact, whose strain energy is the learned potential's, at the chemical potentials given, which are in the middle of any range that is left free, and against the pure element for any added atoms. That with no reservoir has each cell at the potentials that favour it least, of those that the two crystals allow. A relaxation has settled once its forces are under 0.12 eV/Å and the next step promises under 0.03 eV, or once they are under 0.35 eV/Å and two steps have gained under 0.03 eV.", "check_against_measurements": {"summary": "This method failed its comparison with measurements on such contacts. Against published hole barriers of 38 contacts on bare or terminated diamond, it was 0.62 eV off (root mean square), and 0.31 eV too high on average. The difference between two contacts or terminations was 0.66 eV off, which ties with the 0.67 eV of predicting none. Compounds and interface energies are unchecked. That comparison came before terminated faces were made to keep their order, and a rerun of most of those cases was no better. The calculated gap is 5.30 eV, against a measured 5.47 (as quoted by Baumann and Nemanich, Journal of Applied Physics 83, 2072, 1998). So these values are this method's, and aren't known to be a real contact's.", "properties": {}}, "notes": ["every interface is clean and at 0 K; the search lets the outer 3 to 4 Å of each crystal mix, which for a reactive metal can take up most or all of the contact, as that may be only 11 Å thick", "the search is short and can miss the lowest arrangement, and the barriers have no image lowering or band bending", "the k-mesh is shifted to leave out the zone's centre, so states at a band's very edge aren't sampled; a negative barrier means that the Fermi level lies in the band, and its size is rough", "VASP supplied the band edges' small steps from the k-mesh to the true extrema, and the spin–orbit shift", "each face has one terminating atom for each of its outer atoms, and the search favoured arrangements that keep that layer on it under the contact"], "caution": "Some of these results are doubtful; see the notes after them.", "electron_barrier_eV": 4.93, "hole_barrier_eV": 0.37, "hse06_band_gap_eV": 5.3, "interface_energy_J_per_m2": 1.23, "interface_energy_with_no_reservoir_J_per_m2": 1.5, "values_are": "means over the cells", "cells_without_a_result": 0, "barrier_standard_error_eV": 0.1, "barrier_standard_error_is": "from the 0.14 eV by which such a contact's cells usually scatter", "chemical_potentials_against_the_elements_eV": {"C": 0.0, "Ru": -0.32, "Ga": -0.32}, "cells": [{"contact_face": "(110)", "contact_strains_percent": [2.8, -3.0], "area_angstrom2": 38.0, "formula": "C108H12Ga21Ru17", "electron_barrier_eV": 4.98, "hole_barrier_eV": 0.31, "interface_energy_J_per_m2": 1.57, "k_mesh": [6, 4, 1], "largest_force_eV_per_angstrom": 0.234, "relaxation_settled": true, "thickest_mixed_layer_angstrom": 0.0, "contact_atoms": 38, "contact_atoms_over_3.6_angstrom_from_the_semiconductors": 38, "structure_from_the_learned_potential": {"lattice_angstrom": [[5.035, 0.0, 0.0], [0.0, 7.553, 0.0], [-0.056, -1.382, 35.891]], "species": ["Ga", "Ga", "Ga", "Ru", "Ru", "Ru", "Ru", "Ga", "Ga", "Ga", "H", "H", "H", "H", "H", "H", "C", "C", "C", "C", "C", "C", "C", "C", "C", "C", "C", "C", "C", "C", "C", "C", "C", "C", "C", "C", "C", "C", "C", "C", "C", "C", "C", "C", "C", "C", "C", "C", "C", "C", "C", "C", "C", "C", "C", "C", "C", "C", "C", "C", "C", "C", "C", "C", "C", "C", "C", "C", "C", "C", "C", "C", "C", "C", "C", "C", "C", "C", "C", "C", "C", "C", "C", "C", "C", "C", "C", "C", "C", "C", "C", "C", "C", "C", "C", "C", "C", "C", "C", "C", "C", "C", "C", "C", "C", "C", "C", "C", "C", "C", "C", "C", "C", "C", "C", "C", "C", "C", "C", "C", "C", "C", "C", "C", "H", "H", "H", "H", "H", "H", "Ga", "Ga", "Ga", "Ru", "Ru", "Ru", "Ru", "Ga", "Ga", "Ga", "Ru", "Ga", "Ru", "Ga", "Ru", "Ga", "Ru", "Ga", "Ru", "Ga", "Ru", "Ga", "Ru", "Ga", "Ru", "Ga", "Ru", "Ga"], "cartesian_positions_angstrom": [[3.902, 3.729, -13.29], [0.601, 1.279, -13.291], [2.25, 6.279, -13.232], [1.417, 3.806, -13.264], [3.087, 1.198, -13.259], [4.769, 6.28, -13.156], [4.768, 2.506, -11.218], [4.268, 0.133, -11.226], [0.244, 4.876, -11.223], [2.247, 2.5, -11.151], [5.008, 2.519, -8.061], [2.538, 5.033, -8.052], [2.537, 2.52, -8.052], [5.016, 0.008, -8.047], [5.017, 5.039, -8.05], [2.538, 0.01, -8.05], [2.965, 5.038, -7.047], [2.964, 2.517, -7.047], [4.582, 2.514, -7.052], [2.965, 0.0, -7.044], [4.585, 7.553, -7.044], [4.583, 5.039, -7.048], [4.943, 1.259, -6.235], [2.61, 6.292, -6.234], [4.943, 6.294, -6.234], [2.614, 3.777, -6.238], [4.936, 3.776, -6.242], [2.61, 1.259, -6.236], [1.258, 6.298, -5.418], [1.26, 1.257, -5.419], [1.257, 3.774, -5.429], [3.776, 6.293, -5.248], [3.776, 3.774, -5.25], [3.775, 1.257, -5.25], [1.259, 0.002, -4.492], [1.259, 2.519, -4.497], [1.259, 5.032, -4.499], [3.777, 5.032, -4.402], [3.777, 7.552, -4.402], [3.777, 2.516, -4.402], [2.518, 0.0, -3.561], [2.518, 2.518, -3.561], [2.518, 5.036, -3.561], [0.0, 0.0, -3.561], [0.0, 2.518, -3.561], [0.0, 5.036, -3.561], [2.518, 1.259, -2.67], [2.518, 3.777, -2.67], [2.518, 6.294, -2.67], [0.0, 1.259, -2.67], [0.0, 3.777, -2.67], [5.036, 6.294, -2.67], [3.777, 6.294, -1.78], [3.777, 1.259, -1.78], [3.777, 3.777, -1.78], [1.259, 6.294, -1.78], [1.259, 1.259, -1.78], [1.259, 3.777, -1.78], [3.777, 7.553, -0.89], [3.777, 2.518, -0.89], [3.777, 5.036, -0.89], [1.259, 7.553, -0.89], [1.259, 2.518, -0.89], [1.259, 5.036, -0.89], [0.0, 5.036, 0.0], [0.0, 0.0, 0.0], [0.0, 2.518, 0.0], [2.518, 5.036, 0.0], [2.518, 0.0, 0.0], [2.518, 2.518, 0.0], [0.0, 6.294, 0.89], [0.0, 1.259, 0.89], [0.0, 3.777, 0.89], [2.518, 6.294, 0.89], [2.518, 1.259, 0.89], [2.518, 3.777, 0.89], [1.259, 3.777, 1.78], [1.259, 6.294, 1.78], [1.259, 1.259, 1.78], [3.777, 3.777, 1.78], [3.777, 6.294, 1.78], [3.777, 1.259, 1.78], [1.259, 5.036, 2.67], [1.259, 7.553, 2.67], [1.259, 2.518, 2.67], [3.777, 5.036, 2.67], [3.777, 7.553, 2.67], [3.777, 2.518, 2.67], [2.518, 2.518, 3.561], [2.518, 5.036, 3.561], [2.518, 0.0, 3.561], [5.036, 2.518, 3.561], [5.036, 5.036, 3.561], [5.036, 0.0, 3.561], [2.526, 3.776, 4.451], [5.025, 1.259, 4.45], [2.524, 6.294, 4.45], [5.026, 3.777, 4.449], [5.026, 6.294, 4.45], [2.526, 1.258, 4.451], [1.257, 1.256, 5.297], [1.258, 3.775, 5.295], [1.258, 6.294, 5.296], [3.776, 3.777, 5.389], [3.774, 6.296, 5.39], [3.776, 1.258, 5.393], [1.257, -0.002, 6.147], [1.263, 5.034, 6.147], [1.259, 2.516, 6.148], [3.778, 2.52, 6.319], [3.778, 5.036, 6.318], [3.778, 7.554, 6.321], [2.427, 5.036, 7.133], [2.424, 7.552, 7.13], [0.093, 7.555, 7.136], [0.093, 2.518, 7.138], [2.424, 2.519, 7.135], [0.096, 5.037, 7.13], [2.07, 1.257, 7.94], [0.454, 1.26, 7.945], [2.07, 3.778, 7.944], [0.452, 3.78, 7.941], [2.066, 6.295, 7.939], [0.449, 6.296, 7.942], [2.498, 1.261, 8.944], [2.504, 3.771, 8.946], [0.022, 3.778, 8.944], [0.021, 1.274, 8.951], [2.498, 6.309, 8.941], [0.009, 6.313, 8.941], [2.186, 1.116, 12.046], [4.23, 6.303, 12.115], [0.156, 3.502, 12.121], [4.703, 1.129, 12.114], [4.714, 4.904, 14.06], [1.35, 2.423, 14.156], [3.033, 7.368, 14.154], [2.195, 4.895, 14.127], [0.546, 7.449, 14.181], [3.835, 2.347, 14.186], [1.331, 6.142, 16.254], [3.854, 6.153, 16.282], [3.056, 3.65, 16.255], [0.534, 3.64, 16.282], [4.71, 1.119, 16.287], [2.193, 1.119, 16.273], [4.712, 4.896, 18.393], [2.194, 4.897, 18.393], [1.361, 2.379, 18.393], [3.873, 2.391, 18.393], [3.027, 7.414, 18.393], [0.516, 7.401, 18.393], [3.057, 3.651, 20.53], [0.534, 3.641, 20.504], [4.712, 1.12, 20.498], [2.194, 1.118, 20.51], [1.332, 6.142, 20.532], [3.855, 6.152, 20.505]]}, "structure_relaxed_in_r2scan": {"lattice_angstrom": [[5.035, 0.0, 0.0], [0.0, 7.553, 0.0], [-0.075, -1.381, 35.839]], "species": ["Ga", "Ga", "Ga", "Ru", "Ru", "Ru", "Ru", "Ga", "Ga", "Ga", "H", "H", "H", "H", "H", "H", "C", "C", "C", "C", "C", "C", "C", "C", "C", "C", "C", "C", "C", "C", "C", "C", "C", "C", "C", "C", "C", "C", "C", "C", "C", "C", "C", "C", "C", "C", "C", "C", "C", "C", "C", "C", "C", "C", "C", "C", "C", "C", "C", "C", "C", "C", "C", "C", "C", "C", "C", "C", "C", "C", "C", "C", "C", "C", "C", "C", "C", "C", "C", "C", "C", "C", "C", "C", "C", "C", "C", "C", "C", "C", "C", "C", "C", "C", "C", "C", "C", "C", "C", "C", "C", "C", "C", "C", "C", "C", "C", "C", "C", "C", "C", "C", "C", "C", "C", "C", "C", "C", "C", "C", "C", "C", "C", "C", "H", "H", "H", "H", "H", "H", "Ga", "Ga", "Ga", "Ru", "Ru", "Ru", "Ru", "Ga", "Ga", "Ga", "Ru", "Ga", "Ru", "Ga", "Ru", "Ga", "Ru", "Ga", "Ru", "Ga", "Ru", "Ga", "Ru", "Ga", "Ru", "Ga", "Ru", "Ga"], "cartesian_positions_angstrom": [[3.896, 3.744, -13.282], [0.638, 1.257, -13.284], [2.267, 6.277, -13.215], [1.404, 3.794, -13.222], [3.13, 1.208, -13.219], [4.785, 6.277, -13.163], [4.791, 2.501, -11.228], [4.338, 0.108, -11.175], [0.201, 4.894, -11.176], [2.272, 2.502, -11.102], [5.003, 2.517, -8.065], [2.538, 5.035, -8.067], [2.543, 2.517, -8.063], [5.009, 0.004, -8.057], [5.008, 5.035, -8.056], [2.538, 0.003, -8.062], [2.961, 5.036, -7.058], [2.964, 2.516, -7.054], [4.584, 2.516, -7.053], [2.964, -0.001, -7.055], [4.584, 7.553, -7.049], [4.583, 5.034, -7.048], [4.947, 1.259, -6.242], [2.605, 6.294, -6.246], [4.947, 6.293, -6.242], [2.608, 3.776, -6.246], [4.948, 3.774, -6.242], [2.607, 1.258, -6.244], [1.26, 6.294, -5.434], [1.26, 1.258, -5.433], [1.261, 3.776, -5.435], [3.774, 6.295, -5.253], [3.776, 3.778, -5.252], [3.775, 1.258, -5.252], [1.258, -0.001, -4.503], [1.258, 2.518, -4.502], [1.259, 5.035, -4.504], [3.776, 5.036, -4.405], [3.777, 7.553, -4.404], [3.777, 2.518, -4.405], [2.518, 0.0, -3.561], [2.518, 2.518, -3.561], [2.518, 5.036, -3.561], [0.0, 0.0, -3.561], [0.0, 2.518, -3.561], [0.0, 5.036, -3.561], [2.518, 1.259, -2.67], [2.518, 3.777, -2.67], [2.518, 6.294, -2.67], [0.0, 1.259, -2.67], [0.0, 3.777, -2.67], [5.036, 6.294, -2.67], [3.777, 6.294, -1.78], [3.777, 1.259, -1.78], [3.777, 3.777, -1.78], [1.259, 6.294, -1.78], [1.259, 1.259, -1.78], [1.259, 3.777, -1.78], [3.777, 7.553, -0.89], [3.777, 2.518, -0.89], [3.777, 5.036, -0.89], [1.259, 7.553, -0.89], [1.259, 2.518, -0.89], [1.259, 5.036, -0.89], [0.0, 5.036, 0.0], [0.0, 0.0, 0.0], [0.0, 2.518, 0.0], [2.518, 5.036, 0.0], [2.518, 0.0, 0.0], [2.518, 2.518, 0.0], [0.0, 6.294, 0.89], [0.0, 1.259, 0.89], [0.0, 3.777, 0.89], [2.518, 6.294, 0.89], [2.518, 1.259, 0.89], [2.518, 3.777, 0.89], [1.259, 3.777, 1.78], [1.259, 6.294, 1.78], [1.259, 1.259, 1.78], [3.777, 3.777, 1.78], [3.777, 6.294, 1.78], [3.777, 1.259, 1.78], [1.259, 5.036, 2.67], [1.259, 7.553, 2.67], [1.259, 2.518, 2.67], [3.777, 5.036, 2.67], [3.777, 7.553, 2.67], [3.777, 2.518, 2.67], [2.518, 2.518, 3.561], [2.518, 5.036, 3.561], [2.518, 0.0, 3.561], [5.036, 2.518, 3.561], [5.036, 5.036, 3.561], [5.036, 0.0, 3.561], [2.526, 3.777, 4.451], [5.024, 1.259, 4.452], [2.527, 6.295, 4.451], [5.026, 3.776, 4.452], [5.024, 6.294, 4.453], [2.527, 1.259, 4.451], [1.258, 1.259, 5.287], [1.258, 3.776, 5.291], [1.258, 6.294, 5.289], [3.776, 3.774, 5.395], [3.775, 6.292, 5.398], [3.776, 1.26, 5.396], [1.258, 0.0, 6.139], [1.259, 5.036, 6.14], [1.258, 2.517, 6.139], [3.776, 2.518, 6.325], [3.775, 5.032, 6.324], [3.774, 7.553, 6.324], [2.429, 5.033, 7.135], [2.427, 7.553, 7.134], [0.086, 7.552, 7.132], [0.087, 2.515, 7.131], [2.428, 2.516, 7.132], [0.087, 5.033, 7.132], [2.066, 1.258, 7.938], [0.448, 1.257, 7.94], [2.065, 3.772, 7.94], [0.446, 3.773, 7.937], [2.066, 6.294, 7.938], [0.447, 6.294, 7.937], [2.496, 1.258, 8.943], [2.496, 3.773, 8.945], [0.022, 3.776, 8.945], [0.026, 1.26, 8.951], [2.494, 6.297, 8.944], [0.02, 6.302, 8.943], [2.187, 1.116, 11.986], [4.261, 6.277, 12.056], [0.115, 3.512, 12.058], [4.705, 1.118, 12.115], [4.709, 4.896, 14.046], [1.328, 2.413, 14.102], [3.056, 7.379, 14.105], [2.191, 4.895, 14.1], [0.564, 7.427, 14.168], [3.82, 2.363, 14.17], [1.354, 6.148, 16.234], [3.867, 6.146, 16.237], [3.03, 3.642, 16.234], [0.517, 3.645, 16.236], [4.71, 1.119, 16.278], [2.192, 1.119, 16.242], [4.71, 4.896, 18.361], [2.192, 4.896, 18.363], [1.332, 2.394, 18.362], [3.849, 2.392, 18.362], [3.052, 7.398, 18.361], [0.535, 7.4, 18.362], [3.031, 3.643, 20.491], [0.518, 3.646, 20.486], [4.71, 1.119, 20.446], [2.192, 1.119, 20.481], [1.354, 6.149, 20.49], [3.867, 6.146, 20.487]]}}, {"contact_face": "(100)", "contact_strains_percent": [6.2, 6.2], "area_angstrom2": 50.7, "formula": "C184H16Ga25Ru20", "electron_barrier_eV": 4.88, "hole_barrier_eV": 0.42, "interface_energy_J_per_m2": 0.9, "k_mesh": [4, 4, 1], "largest_force_eV_per_angstrom": 0.294, "relaxation_settled": true, "thickest_mixed_layer_angstrom": 0.0, "contact_atoms": 45, "contact_atoms_over_3.6_angstrom_from_the_semiconductors": 45, "structure_from_the_learned_potential": {"lattice_angstrom": [[5.035, 5.035, 0.0], [-5.035, 5.035, 0.0], [-2.538, -0.632, 38.719]], "species": ["Ga", "Ga", "Ga", "Ga", "Ga", "Ru", "Ru", "Ru", "Ru", "Ru", "Ga", "Ga", "Ga", "Ga", "Ga", "H", "H", "H", "H", "H", "H", "H", "H", "C", "C", "C", "C", "C", "C", "C", "C", "C", "C", "C", "C", "C", "C", "C", "C", "C", "C", "C", "C", "C", "C", "C", "C", "C", "C", "C", "C", "C", "C", "C", "C", "C", "C", "C", "C", "C", "C", "C", "C", "C", "C", "C", "C", "C", "C", "C", "C", "C", "C", "C", "C", "C", "C", "C", "C", "C", "C", "C", "C", "C", "C", "C", "C", "C", "C", "C", "C", "C", "C", "C", "C", "C", "C", "C", "C", "C", "C", "C", "C", "C", "C", "C", "C", "C", "C", "C", "C", "C", "C", "C", "C", "C", "C", "C", "C", "C", "C", "C", "C", "C", "C", "C", "C", "C", "C", "C", "C", "C", "C", "C", "C", "C", "C", "C", "C", "C", "C", "C", "C", "C", "C", "C", "C", "C", "C", "C", "C", "C", "C", "C", "C", "C", "C", "C", "C", "C", "C", "C", "C", "C", "C", "C", "C", "C", "C", "C", "C", "C", "C", "C", "C", "C", "C", "C", "C", "C", "C", "C", "C", "C", "C", "C", "C", "C", "C", "C", "C", "C", "C", "C", "C", "C", "C", "C", "C", "C", "C", "C", "C", "C", "C", "C", "C", "H", "H", "H", "H", "H", "H", "H", "H", "Ga", "Ga", "Ga", "Ga", "Ga", "Ru", "Ru", "Ru", "Ru", "Ru", "Ga", "Ga", "Ga", "Ga", "Ga", "Ru", "Ru", "Ru", "Ru", "Ru", "Ga", "Ga", "Ga", "Ga", "Ga", "Ru", "Ru", "Ru", "Ru", "Ru"], "cartesian_positions_angstrom": [[1.485, 6.594, -16.561], [-2.544, 4.58, -16.563], [0.477, 3.573, -16.561], [4.506, 5.587, -16.562], [-1.537, 7.601, -16.559], [1.478, 1.562, -14.958], [0.471, 8.611, -14.957], [-1.543, 2.569, -14.959], [-0.535, 5.59, -14.956], [2.484, 4.582, -14.956], [-2.552, 4.586, -13.841], [4.497, 5.591, -13.839], [-1.543, 7.606, -13.833], [0.47, 3.576, -13.833], [1.477, 6.6, -13.834], [-0.007, 3.794, -10.72], [-0.008, 6.274, -10.723], [2.522, 6.283, -10.723], [0.003, 1.245, -10.72], [0.005, 8.832, -10.724], [2.516, 3.799, -10.714], [-2.514, 6.272, -10.725], [-2.521, 3.778, -10.722], [-0.001, 4.229, -9.716], [-0.002, 0.813, -9.716], [2.517, 5.848, -9.721], [-0.002, 9.267, -9.719], [0.003, 5.844, -9.72], [2.519, 4.231, -9.71], [-2.516, 5.835, -9.721], [-2.522, 4.22, -9.721], [-1.256, 6.2, -8.916], [3.774, 6.198, -8.906], [-3.775, 6.199, -8.914], [1.26, 6.198, -8.907], [-1.26, 3.869, -8.916], [3.78, 3.874, -8.906], [1.256, 3.873, -8.908], [-3.782, 3.871, -8.912], [-1.26, 7.551, -8.096], [1.258, 2.516, -8.099], [1.255, 7.554, -8.097], [-1.264, 2.518, -8.101], [-1.254, 5.035, -7.923], [3.776, 5.037, -7.916], [1.261, 5.039, -7.915], [-3.774, 5.036, -7.922], [-0.004, 7.551, -7.169], [-0.006, 2.515, -7.174], [2.516, 2.514, -7.175], [2.515, 7.553, -7.175], [-0.001, 5.031, -7.071], [0.001, 10.069, -7.07], [2.52, 5.037, -7.066], [-2.513, 5.033, -7.068], [-0.001, 6.303, -6.227], [2.518, 3.76, -6.231], [-0.001, 3.758, -6.23], [-2.517, 6.309, -6.229], [-2.518, 3.758, -6.227], [-0.001, 1.27, -6.228], [-0.0, 8.797, -6.228], [2.52, 6.309, -6.229], [-1.258, 3.76, -5.34], [-1.259, 6.311, -5.34], [1.258, 3.76, -5.343], [-1.258, 1.275, -5.34], [-1.263, 8.798, -5.342], [1.259, 1.272, -5.344], [1.259, 6.308, -5.344], [1.26, 8.795, -5.342], [-1.258, 5.035, -4.456], [-3.777, 5.034, -4.457], [3.777, 5.036, -4.457], [1.259, 5.034, -4.456], [-1.259, 7.555, -4.444], [-1.26, 2.518, -4.443], [1.261, 2.515, -4.446], [1.258, 7.552, -4.445], [0.0, 0.0, -3.561], [0.0, 2.518, -3.561], [-2.518, 2.518, -3.561], [-2.518, 5.036, -3.561], [2.518, 2.518, -3.561], [2.518, 5.036, -3.561], [0.0, 5.036, -3.561], [0.0, 7.553, -3.561], [0.0, 1.259, -2.67], [0.0, 3.777, -2.67], [-2.518, 3.777, -2.67], [-2.518, 6.294, -2.67], [2.518, 3.777, -2.67], [2.518, 6.294, -2.67], [0.0, 6.294, -2.67], [0.0, 8.812, -2.67], [-3.777, 3.777, -1.78], [1.259, 1.259, -1.78], [3.777, 6.294, -1.78], [-1.259, 3.777, -1.78], [-1.259, 6.294, -1.78], [3.777, 3.777, -1.78], [1.259, 3.777, -1.78], [1.259, 6.294, -1.78], [-3.777, 5.036, -0.89], [1.259, 2.518, -0.89], [-1.259, 2.518, -0.89], [-1.259, 5.036, -0.89], [-1.259, 7.553, -0.89], [3.777, 5.036, -0.89], [1.259, 5.036, -0.89], [1.259, 7.553, -0.89], [-2.518, 2.518, 0.0], [-2.518, 5.036, 0.0], [0.0, 0.0, 0.0], [0.0, 2.518, 0.0], [0.0, 5.036, 0.0], [0.0, 7.553, 0.0], [2.518, 2.518, 0.0], [2.518, 5.036, 0.0], [-2.518, 3.777, 0.89], [-2.518, 6.294, 0.89], [0.0, 1.259, 0.89], [0.0, 3.777, 0.89], [0.0, 6.294, 0.89], [0.0, 8.812, 0.89], [2.518, 3.777, 0.89], [2.518, 6.294, 0.89], [3.777, 6.294, 1.78], [-1.259, 3.777, 1.78], [-3.777, 3.777, 1.78], [1.259, 1.259, 1.78], [1.259, 3.777, 1.78], [1.259, 6.294, 1.78], [-1.259, 6.294, 1.78], [3.777, 3.777, 1.78], [-1.259, 2.518, 2.67], [-1.259, 5.036, 2.67], [-3.777, 5.036, 2.67], [1.259, 2.518, 2.67], [1.259, 5.036, 2.67], [1.259, 7.553, 2.67], [-1.259, 7.553, 2.67], [3.777, 5.036, 2.67], [0.0, 0.0, 3.561], [0.0, 2.518, 3.561], [-2.518, 2.518, 3.561], [-2.518, 5.036, 3.561], [2.518, 2.518, 3.561], [2.518, 5.036, 3.561], [0.0, 5.036, 3.561], [0.0, 7.553, 3.561], [2.512, 3.777, 4.444], [-2.52, 3.775, 4.443], [-2.517, 6.294, 4.444], [2.521, 6.296, 4.443], [0.002, 1.26, 4.457], [-0.006, 8.814, 4.456], [-0.005, 3.775, 4.458], [0.005, 6.293, 4.455], [-3.76, 6.295, 5.34], [3.756, 3.778, 5.341], [1.269, 3.776, 5.34], [1.278, 6.296, 5.34], [3.763, 6.294, 5.34], [-3.765, 3.776, 5.34], [-1.28, 3.779, 5.342], [-1.271, 6.294, 5.338], [1.277, 2.518, 6.229], [-1.272, 2.517, 6.23], [-1.271, 5.036, 6.23], [-3.76, 5.037, 6.229], [-1.271, 7.553, 6.228], [3.765, 5.037, 6.229], [1.274, 7.553, 6.231], [1.277, 5.034, 6.229], [0.004, 5.039, 7.071], [0.003, 2.519, 7.068], [-0.001, 7.553, 7.07], [5.038, 5.036, 7.066], [-2.515, 5.035, 7.171], [2.52, 2.523, 7.172], [-2.517, 2.521, 7.171], [2.521, 5.044, 7.17], [-0.003, 3.778, 7.92], [0.001, 1.26, 7.917], [0.004, 6.296, 7.924], [-0.002, 8.814, 7.919], [2.516, 3.785, 8.097], [-2.519, 6.296, 8.097], [2.514, 6.298, 8.102], [-2.518, 3.778, 8.101], [1.161, 3.784, 8.908], [1.161, 6.298, 8.917], [1.164, 1.263, 8.909], [-1.164, 1.26, 8.906], [-1.167, 8.816, 8.91], [1.159, 8.819, 8.91], [-1.166, 3.781, 8.912], [-1.166, 6.296, 8.908], [0.805, 2.524, 9.709], [-0.809, 7.555, 9.715], [0.811, 5.039, 9.721], [4.222, 5.038, 9.716], [0.808, 7.558, 9.722], [-4.233, 5.042, 9.714], [-0.812, 2.518, 9.712], [-0.806, 5.039, 9.713], [3.787, 5.039, 10.718], [1.241, 2.524, 10.71], [-1.235, 7.563, 10.722], [1.241, 5.042, 10.723], [1.242, 7.551, 10.724], [-3.804, 5.046, 10.718], [-1.231, 5.035, 10.719], [-1.23, 2.518, 10.719], [-0.041, 8.985, 13.842], [1.971, 4.958, 13.842], [-2.057, 2.946, 13.844], [-1.049, 5.964, 13.844], [0.963, 1.937, 13.843], [2.981, 2.942, 14.962], [3.987, 5.964, 14.963], [0.966, 6.97, 14.966], [-3.062, 4.958, 14.965], [-0.041, 3.95, 14.97], [-0.043, 8.982, 16.565], [1.972, 4.954, 16.565], [-2.057, 2.939, 16.566], [-1.05, 5.961, 16.567], [0.965, 1.932, 16.566], [3.986, 5.962, 17.91], [2.978, 2.941, 17.91], [-3.064, 4.955, 17.911], [0.964, 6.969, 17.911], [-0.043, 3.948, 17.913], [0.964, 1.933, 19.362], [-0.044, 8.982, 19.361], [-1.051, 5.961, 19.362], [-2.058, 2.94, 19.362], [1.971, 4.954, 19.361], [3.984, 5.963, 20.811], [2.977, 2.941, 20.811], [-3.066, 4.956, 20.811], [0.963, 6.97, 20.81], [-0.044, 3.948, 20.812]]}, "structure_relaxed_in_r2scan": {"lattice_angstrom": [[5.035, 5.035, 0.0], [-5.035, 5.035, 0.0], [-2.939, -0.536, 38.498]], "species": ["Ga", "Ga", "Ga", "Ga", "Ga", "Ru", "Ru", "Ru", "Ru", "Ru", "Ga", "Ga", "Ga", "Ga", "Ga", "H", "H", "H", "H", "H", "H", "H", "H", "C", "C", "C", "C", "C", "C", "C", "C", "C", "C", "C", "C", "C", "C", "C", "C", "C", "C", "C", "C", "C", "C", "C", "C", "C", "C", "C", "C", "C", "C", "C", "C", "C", "C", "C", "C", "C", "C", "C", "C", "C", "C", "C", "C", "C", "C", "C", "C", "C", "C", "C", "C", "C", "C", "C", "C", "C", "C", "C", "C", "C", "C", "C", "C", "C", "C", "C", "C", "C", "C", "C", "C", "C", "C", "C", "C", "C", "C", "C", "C", "C", "C", "C", "C", "C", "C", "C", "C", "C", "C", "C", "C", "C", "C", "C", "C", "C", "C", "C", "C", "C", "C", "C", "C", "C", "C", "C", "C", "C", "C", "C", "C", "C", "C", "C", "C", "C", "C", "C", "C", "C", "C", "C", "C", "C", "C", "C", "C", "C", "C", "C", "C", "C", "C", "C", "C", "C", "C", "C", "C", "C", "C", "C", "C", "C", "C", "C", "C", "C", "C", "C", "C", "C", "C", "C", "C", "C", "C", "C", "C", "C", "C", "C", "C", "C", "C", "C", "C", "C", "C", "C", "C", "C", "C", "C", "C", "C", "C", "C", "C", "C", "C", "C", "C", "H", "H", "H", "H", "H", "H", "H", "H", "Ga", "Ga", "Ga", "Ga", "Ga", "Ru", "Ru", "Ru", "Ru", "Ru", "Ga", "Ga", "Ga", "Ga", "Ga", "Ru", "Ru", "Ru", "Ru", "Ru", "Ga", "Ga", "Ga", "Ga", "Ga", "Ru", "Ru", "Ru", "Ru", "Ru"], "cartesian_positions_angstrom": [[1.845, 6.474, -16.493], [-2.184, 4.456, -16.493], [0.838, 3.452, -16.493], [4.866, 5.465, -16.492], [-1.175, 7.481, -16.495], [1.258, 1.646, -14.746], [0.254, 8.695, -14.746], [-1.762, 2.652, -14.744], [-0.755, 5.673, -14.751], [2.266, 4.667, -14.748], [-2.751, 4.662, -13.725], [4.297, 5.666, -13.726], [-1.745, 7.681, -13.73], [0.269, 3.655, -13.725], [1.276, 6.672, -13.727], [0.002, 3.795, -10.731], [-0.005, 6.272, -10.732], [2.521, 6.27, -10.731], [0.0, 1.237, -10.727], [0.0, 8.832, -10.736], [2.517, 3.797, -10.742], [-2.521, 6.271, -10.734], [-2.516, 3.791, -10.737], [0.002, 4.226, -9.724], [-0.002, 0.807, -9.72], [2.519, 5.841, -9.724], [-0.001, 9.257, -9.728], [-0.001, 5.847, -9.723], [2.522, 4.221, -9.732], [-2.518, 5.845, -9.726], [-2.518, 4.225, -9.732], [-1.261, 6.204, -8.914], [3.776, 6.202, -8.911], [-3.777, 6.202, -8.914], [1.26, 6.202, -8.914], [-1.26, 3.867, -8.919], [3.777, 3.868, -8.914], [1.262, 3.867, -8.919], [-3.775, 3.867, -8.921], [-1.258, 7.553, -8.106], [1.255, 2.519, -8.107], [1.254, 7.554, -8.109], [-1.259, 2.52, -8.107], [-1.257, 5.033, -7.923], [3.778, 5.035, -7.918], [1.259, 5.032, -7.921], [-3.779, 5.032, -7.923], [-0.001, 7.554, -7.176], [-0.002, 2.519, -7.176], [2.516, 2.517, -7.181], [2.515, 7.554, -7.181], [0.001, 5.037, -7.069], [0.001, 10.071, -7.066], [2.518, 5.036, -7.069], [-2.518, 5.036, -7.074], [-0.0, 6.309, -6.23], [2.519, 3.762, -6.233], [0.0, 3.764, -6.231], [-2.518, 6.308, -6.232], [-2.518, 3.765, -6.233], [0.002, 1.274, -6.229], [0.001, 8.798, -6.228], [2.517, 6.31, -6.232], [-1.259, 3.761, -5.342], [-1.259, 6.308, -5.341], [1.26, 3.76, -5.342], [-1.259, 1.276, -5.342], [-1.259, 8.795, -5.34], [1.26, 1.276, -5.34], [1.258, 6.311, -5.34], [1.261, 8.797, -5.34], [-1.259, 5.035, -4.457], [-3.777, 5.036, -4.457], [3.776, 5.036, -4.458], [1.259, 5.035, -4.458], [-1.259, 7.551, -4.445], [-1.259, 2.518, -4.444], [1.258, 2.518, -4.444], [1.259, 7.554, -4.444], [0.0, 0.0, -3.561], [0.0, 2.518, -3.561], [-2.518, 2.518, -3.561], [-2.518, 5.036, -3.561], [2.518, 2.518, -3.561], [2.518, 5.036, -3.561], [0.0, 5.036, -3.561], [0.0, 7.553, -3.561], [0.0, 1.259, -2.67], [0.0, 3.777, -2.67], [-2.518, 3.777, -2.67], [-2.518, 6.294, -2.67], [2.518, 3.777, -2.67], [2.518, 6.294, -2.67], [0.0, 6.294, -2.67], [0.0, 8.812, -2.67], [-3.777, 3.777, -1.78], [1.259, 1.259, -1.78], [3.777, 6.294, -1.78], [-1.259, 3.777, -1.78], [-1.259, 6.294, -1.78], [3.777, 3.777, -1.78], [1.259, 3.777, -1.78], [1.259, 6.294, -1.78], [-3.777, 5.036, -0.89], [1.259, 2.518, -0.89], [-1.259, 2.518, -0.89], [-1.259, 5.036, -0.89], [-1.259, 7.553, -0.89], [3.777, 5.036, -0.89], [1.259, 5.036, -0.89], [1.259, 7.553, -0.89], [-2.518, 2.518, 0.0], [-2.518, 5.036, 0.0], [0.0, 0.0, 0.0], [0.0, 2.518, 0.0], [0.0, 5.036, 0.0], [0.0, 7.553, 0.0], [2.518, 2.518, 0.0], [2.518, 5.036, 0.0], [-2.518, 3.777, 0.89], [-2.518, 6.294, 0.89], [0.0, 1.259, 0.89], [0.0, 3.777, 0.89], [0.0, 6.294, 0.89], [0.0, 8.812, 0.89], [2.518, 3.777, 0.89], [2.518, 6.294, 0.89], [3.777, 6.294, 1.78], [-1.259, 3.777, 1.78], [-3.777, 3.777, 1.78], [1.259, 1.259, 1.78], [1.259, 3.777, 1.78], [1.259, 6.294, 1.78], [-1.259, 6.294, 1.78], [3.777, 3.777, 1.78], [-1.259, 2.518, 2.67], [-1.259, 5.036, 2.67], [-3.777, 5.036, 2.67], [1.259, 2.518, 2.67], [1.259, 5.036, 2.67], [1.259, 7.553, 2.67], [-1.259, 7.553, 2.67], [3.777, 5.036, 2.67], [0.0, 0.0, 3.561], [0.0, 2.518, 3.561], [-2.518, 2.518, 3.561], [-2.518, 5.036, 3.561], [2.518, 2.518, 3.561], [2.518, 5.036, 3.561], [0.0, 5.036, 3.561], [0.0, 7.553, 3.561], [2.52, 3.777, 4.447], [-2.515, 3.777, 4.445], [-2.517, 6.294, 4.447], [2.518, 6.294, 4.446], [-0.0, 1.26, 4.458], [0.004, 8.813, 4.457], [0.002, 3.776, 4.458], [-0.0, 6.294, 4.457], [-3.761, 6.294, 5.343], [3.765, 3.776, 5.343], [1.276, 3.777, 5.343], [1.273, 6.293, 5.342], [3.761, 6.296, 5.343], [-3.758, 3.775, 5.342], [-1.272, 3.777, 5.342], [-1.274, 6.295, 5.344], [1.274, 2.518, 6.233], [-1.27, 2.519, 6.233], [-1.272, 5.035, 6.232], [-3.764, 5.034, 6.232], [-1.27, 7.554, 6.234], [3.766, 5.037, 6.232], [1.274, 7.552, 6.233], [1.274, 5.035, 6.235], [-0.0, 5.036, 7.07], [0.002, 2.518, 7.07], [0.002, 7.554, 7.07], [5.036, 5.036, 7.072], [-2.518, 5.037, 7.177], [2.52, 2.519, 7.179], [-2.516, 2.518, 7.178], [2.521, 5.036, 7.178], [0.0, 3.778, 7.923], [-0.002, 1.26, 7.922], [0.001, 6.295, 7.92], [0.001, 8.812, 7.921], [2.518, 3.778, 8.107], [-2.517, 6.295, 8.105], [2.52, 6.295, 8.106], [-2.516, 3.778, 8.104], [1.169, 3.774, 8.916], [1.169, 6.296, 8.914], [1.168, 1.256, 8.914], [-1.169, 1.257, 8.919], [-1.167, 8.818, 8.916], [1.169, 8.814, 8.914], [-1.167, 3.774, 8.918], [-1.166, 6.298, 8.916], [0.809, 2.514, 9.725], [-0.809, 7.559, 9.728], [0.809, 5.036, 9.722], [4.224, 5.038, 9.735], [0.813, 7.555, 9.729], [-4.226, 5.035, 9.728], [-0.81, 2.516, 9.73], [-0.811, 5.037, 9.724], [3.796, 5.039, 10.742], [1.24, 2.517, 10.732], [-1.234, 7.562, 10.736], [1.234, 5.033, 10.731], [1.236, 7.551, 10.738], [-3.797, 5.034, 10.735], [-1.241, 5.034, 10.731], [-1.238, 2.514, 10.738], [0.096, 8.979, 13.79], [2.108, 4.951, 13.79], [-1.916, 2.936, 13.789], [-0.908, 5.957, 13.786], [1.1, 1.93, 13.788], [3.129, 2.936, 14.874], [4.136, 5.958, 14.88], [1.115, 6.965, 14.88], [-2.912, 4.951, 14.874], [0.108, 3.944, 14.884], [-0.114, 8.989, 16.51], [1.902, 4.962, 16.511], [-2.126, 2.948, 16.51], [-1.12, 5.969, 16.509], [0.894, 1.94, 16.51], [3.856, 5.975, 17.835], [2.849, 2.952, 17.833], [-3.194, 4.967, 17.832], [0.835, 6.981, 17.835], [-0.172, 3.961, 17.836], [0.91, 1.915, 19.266], [-0.096, 8.966, 19.266], [-1.104, 5.945, 19.266], [-2.111, 2.923, 19.267], [1.919, 4.938, 19.267], [4.021, 5.904, 20.725], [3.014, 2.884, 20.722], [-3.028, 4.898, 20.723], [1.0, 6.912, 20.725], [-0.007, 3.891, 20.723]]}}], "notes_on_the_results": {"notes": ["at hole barriers under 0.59 eV the Fermi level is inside r²SCAN's own valence band, whose holes may hold the barrier up", "the search could add or remove atoms at the chemical potentials given, as if from a reservoir, and the interface energy includes what that gained; had the two crystals been their only source, with pure elements left over, the same cells would give 1.50 J/m², or less if those elements reacted in turn"]}, "run_times": ["structure search with the learned potential PET-MAD, 3 runs (158 to 245 atoms): 1,380 to 1,991 s each on 16 vCPUs (AMD EPYC).", "r²SCAN relaxation in our DFT code, 2 runs (158 to 245 atoms): 254 to 530 s each on 16 vCPUs (Intel Xeon).", "r²SCAN single point in our DFT code, 2 runs (158 to 245 atoms): 366 to 658 s each on 16 vCPUs (Intel Xeon)."]}